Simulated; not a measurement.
{"formula": "GdYO2S", "space_group": "P3m1", "property": "effective masses", "method": {"name": "r²SCAN without spin–orbit coupling or phonons, as the bare bands' conductivity masses, averaged over each edge's carriers at 300 K", "program": "The DFT code and BoltzTraP2 26.3.1", "known_error": "We have no test on magnets, whose masses depend strongly on the functional."}, "notes": ["A carrier's mass is the harmonic mean over directions.", "The distance to the next band is the least at one k-point, among the states within 0.1 eV of the edge.", "Spin–orbit coupling on its heavy atoms can change the masses markedly.", "The moments are held in their order, which a real crystal may have lost at 300 K. Another order, even of nearly the same energy, can halve or double a heavy mass.", "The magnetic cell is 4 times as large as the crystal's primitive cell. That folds the bands, so the next band can be the same one, brought from another wavevector.", "The remaining notes are on the crystal's structure and ground state.", "The gap in r²SCAN is typically 20 to 30% too narrow, by our tests.", "r²SCAN can choose the wrong magnetic order, or give one to a crystal that really has none."], "values": {"electron_mass_mₑ": 0.93, "electron_masses_by_direction_mₑ": {"in the ab plane": 0.87, "along c": 1.1}, "electron_density_of_states_mass_mₑ": 1.4, "effective_density_of_conduction_states_at_300_K_per_cm3": 4.2e+19, "distance_to_the_next_conduction_band_of_its_spin_eV": 0.16, "hole_mass_mₑ": 1.2, "hole_masses_by_direction_mₑ": {"in the ab plane": 0.88, "along c": 5.6}, "hole_density_of_states_mass_mₑ": 3.0, "effective_density_of_valence_states_at_300_K_per_cm3": 1.3e+20, "distance_to_the_next_valence_band_of_its_spin_eV": 0.0}, "structure": {"cell": {"a": 3.824, "c": 6.634}, "sites": [["Gd", "1a", 0, 0, 0], ["Y", "1b", "1/3", "2/3", 0.4353], ["O", "1a", 0, 0, 0.3495], ["O", "1b", "1/3", "2/3", 0.0916], ["S", "1c", "2/3", "1/3", 0.7151]], "relaxed_in": "r²SCAN", "starting_structure": "a calculated one from the Open Quantum Materials Database"}, "ground_state": {"method": "r²SCAN", "program": "dft", "energy_above_hull_meV_per_atom": 2, "magnetic_order": "antiferromagnetic"}, "notes_on_the_results": {"notes": ["Two bands of one spin meet at the valence top, to within 5 meV."]}, "run_times": {"this_property": ["r²SCAN single point with band energies, 6 runs (20 atoms, 144 k-points, spin-polarised): from 37 s (bands at 48 k-points) to 2.1 min (bands at 320 k-points) on 16 vCPUs (AMD EPYC), summing to 8.9 min.", "BoltzTraP2, band interpolation and Boltzmann transport (20 atoms, 12 bands, 753 irreducible k-points): 31 s on 4 vCPUs (AMD EPYC).", "Together these used 2.4 vCPU-hours."]}}